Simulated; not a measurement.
{"formula": "YSi2", "space_group": "P6/mmm", "property": "relaxed structure and ground state", "method": {"name": "B3LYP", "program": "dft", "in_general": "The crystal is relaxed with density functional theory in a plane-wave PAW code, using B3LYP, a hybrid functional that was fitted to molecules, with a fifth of exact exchange, with spin. DFT starts from a learned potential's guess (PET-MAD or PET-OMat) where that lies near the starting structure, and from the starting structure too where the guess goes far. A few collinear magnetic orders are tried wherever a moment survives, and the relaxation keeps the starting symmetry unless such an order lowers it. All this is at 0 K, for perfectly ordered crystals, without zero-point energy, spin–orbit coupling, a Hubbard U or long-range dispersion forces. Here r²SCAN relaxes each crystal first and searches its magnetic orders. B3LYP then relaxes it again on a coarser k-mesh, and its energy is corrected to the usual mesh by the change that r²SCAN shows between the two. In HSE06, where we tested it, that leaves an error of about 2 meV per atom in an insulator, and up to 20 in a metal. Where both functionals give a crystal no moments and a gap of over 0.15 eV, and r²SCAN shows that the coarser mesh displaces its structure, that is corrected in the same way.", "caveats": ["The real crystal lacks some of its Si. This is the ideal structure, with none missing."]}, "notes": ["B3LYP began from r²SCAN's result, and ran on a coarser k-mesh. Its energy is corrected to the usual mesh by the change that r²SCAN shows between the two, which in a metal leaves it uncertain by 5 to 20 meV per atom."], "structure": {"cell": {"a": 4.115, "c": 4.055}, "sites": [["Y", "1a", 0, 0, 0], ["Si", "2d", "1/3", "2/3", 0.5]], "relaxed_in": "B3LYP", "starting_structure": "a calculated one from the Materials Project", "before_relaxation": {"space_group": "P6/mmm", "cell": {"a": 4.075, "c": 3.99}, "sites": [["Y", "1a", 0, 0, 0], ["Si", "2d", "1/3", "2/3", 0.5]]}}, "values": {"volume_Å3_per_atom": 19.83, "density_g_per_cm3": 4.05, "formation_energy_eV_per_atom": -0.337, "band_gap_eV": 0.0, "magnetic_order": "none"}, "notes_on_the_results": {"notes": ["Relaxed YSi₂: space group P6/mmm, 3 atoms in the primitive cell, 19.83 Å³ per atom, 4.05 g/cm³", "Neighbours: Y has 12 Si at 3.12 Å. Si has 3 Si at 2.38 Å and 6 Y at 3.12 Å.", "Formation energy: −0.337 eV per atom, from hcp Y (space group P6_3/mmc, antiferromagnetic in the lowest state that our search found in B3LYP, unlike the real metal) and Si (space group Fd-3m).", "Magnetism: no moments. No lower state with moments came from a search in r²SCAN.", "r²SCAN had relaxed the crystal to 19.10 Å³ per atom.", "Band gap (B3LYP): none, so it is a metal."]}, "run_times": {"this_calculation": ["r²SCAN single point, 13 runs: from 3 s (3 atoms, 9×9×9 k-mesh, spin-polarised, light settings) to 8 s (6 atoms, 450 k-points, spin-polarised, light settings) on 4 vCPUs, summing to 55 s.", "r²SCAN relaxation, 2 runs (3 atoms): 5 s (810 k-points, 4 steps) and 15 s (4,352 k-points, 5 steps) on 4 vCPUs (Intel Xeon 6975P-C).", "B3LYP relaxation (3 atoms, 8×8×8 k-mesh, 6 steps): 47 s on 16 vCPUs (AMD EPYC).", "Together these used 18 vCPU-minutes."]}}